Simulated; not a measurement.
{"formula": "V2SeS3", "space_group": "C2/m", "property": "magnetic ground state among collinear orders", "method": {"name": "r²SCAN+rVV10", "program": "dft", "known_error": "On metals of V to Ni other than oxides and halides in our tests, it told rightly whether a magnet has a net moment or is an antiferromagnet in 82 of 96, made strong magnets' net moments 14% too large on average, and gave moments to 13 of 22 that have no magnetic order. Its competing phases and elements may have used any of our builds. Put on one zero, their energies agreed within 0.13 meV per atom in nine of ten, but about one magnetic run in fifty ended in another state."}, "notes": ["The moments are spins alone, and a site's is that within a sphere whose radius is about 0.4 of its atom's shortest bond.", "A label such as V1 counts that element's sites, in the structure's order.", "The polarisation is averaged over about 0.1 eV.", "Moments that are too large can reverse the polarisation's sign, as they do in iron.", "In our tests, without rVV10, r²SCAN made most magnetic metals' net moments too large, a few by over half. A weak moment can be several times too large, and even a large one may not be real.", "Without a U, r²SCAN+rVV10 can turn an insulating sulfide or selenide with moments into a metal, as r²SCAN did GaV₄S₈ in our tests, though most such metals had no gap in HSE06 either."], "caution": "Some of these results are doubtful; see the notes after them.", "structure": {"cell": {"a": 15.304, "b": 3.262, "c": 11.476, "beta": 127.67}, "sites": [["V", "4i", 0.2517, 0, 0.3841], ["V", "4i", 0.2471, 0, 0.8819], ["Se", "4i", 0.377, 0, 0.8127], ["S", "4i", 0.1298, 0, 0.9435], ["S", "4i", 0.1302, 0, 0.445], ["S", "4i", 0.3621, 0, 0.3009]], "relaxed_in": "r²SCAN+rVV10", "starting_structure": "a calculated one from the Alexandria database"}, "values": {"magnetic_order": "ferromagnetic", "kind_of_order_is_decided_in_this_method": false, "net_moment_μB_per_formula_unit": 2.04, "magnetisation_T": 0.21, "site_moments_μB": {"V1": 1.03, "V2": 1.07, "Se": -0.14, "S1": -0.1, "S2": -0.09, "S3": -0.08}, "spin_polarisation_at_fermi_level_percent": 64, "list_of_orders": [{"order": "parallel spins", "energy_meV_per_magnetic_atom": 0}, {"order": "spins opposed in none of the V2–V2 pairs at 3.11 Å, none of the V1–V1 pairs at 3.14 Å, none of the V1–V2 pairs at 3.48 Å and all at 6.25 Å", "energy_meV_per_magnetic_atom": 2.9}, {"order": "spins opposed in none of the V2–V2 pairs at 3.11 Å, none of the V1–V1 pairs at 3.14 Å, all of the V1–V2 pairs at 3.48 Å and none at 6.25 Å", "energy_meV_per_magnetic_atom": 18.0}, {"order": "spins opposed in all of the V2–V2 pairs at 3.11 Å, none of the V1–V1 pairs at 3.14 Å, half of the V1–V2 pairs at 3.48 Å and half at 6.25 Å", "energy_meV_per_magnetic_atom": 61}]}, "ground_state": {"method": "r²SCAN+rVV10", "program": "dft", "energy_above_hull_meV_per_atom": 61}, "notes_on_the_results": {"notes": ["By their coarse meshes of k-points, the list's energies can be several meV off.", "The magnetic order is undecided, since the lowest states are too close to rank with confidence. One of them has opposed spins and no net moment, and the values are for another.", "This is the lowest state found from 32 collinear starts. The list's distances and energies, per V, are from rougher runs with fewer k-points, on the structure relaxed from parallel spins. With the two compared states relaxed and with the full k-points, the best other state lies 2.7 meV per V higher. The list leaves out further states, from +23 up."]}}